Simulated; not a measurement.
{"formula": "Cu2Cd", "space_group": "P6_3/mmc", "property": "phonon spectrum", "method": {"name": "harmonic phonons by finite displacements in r²SCAN", "program": "The DFT code for the forces and phonopy 4.13 for the interpolation, with our own scripts for the force constants and sums", "known_error": "In our tests on crystals that r²SCAN makes metals without moments, the entropy at 298 K was typically 2% from the measured one and at worst 13% too low (13 crystals), the highest optical frequency at Γ, without any longitudinal shift, typically 4% and at worst 14% (14), and the zone's boundary wasn't tested."}, "notes": ["The force constants are from frozen waves at 8 distinct wavevectors, on a superlattice that is at least 16 Å across.", "The electrons are smeared by 0.15 eV, which weakens any anomaly that comes from the Fermi surface.", "The sums over the modes are given whether or not the crystal survives to each temperature, and leave out anharmonicity, thermal expansion and the electrons' part.", "The k-points can move a metal's low modes far: in our tests a denser mesh raised one by half in one metal, and made a large imaginary one real in another.", "An instability that the Fermi surface causes between the calculated wavevectors could be missed, as could a weak one to a uniform strain.", "The Debye temperature is that of a Debye spectrum with the same mean frequency, and can lie far from the usual one, which rests on the sound waves.", "The dispersion's lines are in the reciprocal axes of the conventional cell, and run from Γ up to the wave that doubles the primitive cell. A point with * is interpolated, which is least sure for the lowest branches, and can make a real mode imaginary."], "structure": {"cell": {"a": 4.973, "c": 8.003}, "sites": [["Cu", "2a", 0, 0, 0], ["Cu", "6h", 0.1686, 0.3372, 0.25], ["Cd", "4f", "1/3", "2/3", 0.5616]], "relaxed_in": "r²SCAN", "starting_structure": "a calculated one from the Materials Project"}, "values": {"has_imaginary_modes": false, "highest_frequency_cm-1": 285, "optical_frequencies_at_gamma_cm-1": [62, 62, 79, 79, 84, 84, 88, 90, 94, 107, 107, 110, 110, 111, 117, 119, 121, 121, 131, 131, 148, 148, 164, 180, 180, 184, 198, 198, 203, 203, 242, 269, 285], "frequencies_at_zone_boundary_cm-1": {"A": [35, 35, 35, 35, 84, 84, 92, 92, 95, 95, 95, 95, 98, 98, 105, 105, 105, 105, 124, 124, 124, 124, 132, 132, 166, 166, 166, 166, 202, 202, 202, 202, 221, 221, 279, 279], "M": [65, 65, 67, 68, 73, 78, 79, 84, 84, 87, 98, 99, 100, 103, 110, 111, 116, 120, 134, 134, 144, 147, 155, 157, 158, 167, 169, 172, 179, 186, 190, 204, 223, 239, 243, 262], "L": [65, 65, 70, 70, 73, 73, 83, 83, 88, 88, 100, 100, 103, 103, 106, 106, 109, 109, 129, 129, 136, 136, 157, 157, 169, 169, 178, 178, 180, 180, 196, 196, 226, 226, 256, 256]}, "dispersion_cm-1": {"(ζ, 0, 0)": {"ζ = 0": [0, 0, 0, 62, 62, 79, 79, 84, 84, 88, 90, 94, 107, 107, 110, 110, 111, 117, 119, 121, 121, 131, 131, 148, 148, 164, 180, 180, 184, 198, 198, 203, 203, 242, 269, 285], "ζ = 1/4*": [36, 37, 67, 69, 73, 81, 83, 86, 90, 92, 94, 99, 99, 103, 107, 108, 110, 112, 122, 128, 131, 141, 143, 146, 153, 164, 179, 184, 186, 190, 194, 204, 209, 241, 258, 276], "ζ = 1/2": [65, 65, 67, 68, 73, 78, 79, 84, 84, 87, 98, 99, 100, 103, 110, 111, 116, 120, 134, 134, 144, 147, 155, 157, 158, 167, 169, 172, 179, 186, 190, 204, 223, 239, 243, 262]}, "(ζ, ζ, 0)": {"ζ = 0": [0, 0, 0, 62, 62, 79, 79, 84, 84, 88, 90, 94, 107, 107, 110, 110, 111, 117, 119, 121, 121, 131, 131, 148, 148, 164, 180, 180, 184, 198, 198, 203, 203, 242, 269, 285], "ζ = 1/3": [68, 71, 74, 74, 75, 80, 80, 83, 83, 99, 99, 104, 104, 105, 107, 112, 112, 116, 134, 137, 137, 151, 151, 163, 163, 165, 166, 171, 171, 190, 190, 219, 230, 230, 239, 254], "ζ = 1/2": [65, 65, 67, 68, 73, 78, 79, 84, 84, 87, 98, 99, 100, 103, 110, 111, 116, 120, 134, 134, 144, 147, 155, 157, 158, 167, 169, 172, 179, 186, 190, 204, 223, 239, 243, 262]}, "(0, 0, ζ)": {"ζ = 0": [0, 0, 0, 62, 62, 79, 79, 84, 84, 88, 90, 94, 107, 107, 110, 110, 111, 117, 119, 121, 121, 131, 131, 148, 148, 164, 180, 180, 184, 198, 198, 203, 203, 242, 269, 285], "ζ = 1/4*": [17, 17, 45, 52, 52, 86, 86, 89, 90, 93, 93, 93, 103, 104, 104, 110, 110, 116, 122, 122, 125, 128, 128, 144, 155, 155, 176, 176, 200, 200, 201, 202, 202, 236, 273, 284], "ζ = 1/2": [35, 35, 35, 35, 84, 84, 92, 92, 95, 95, 95, 95, 98, 98, 105, 105, 105, 105, 124, 124, 124, 124, 132, 132, 166, 166, 166, 166, 202, 202, 202, 202, 221, 221, 279, 279]}}, "density_of_states": {"bin_width_cm-1": 20, "percent_of_modes": [0, 1, 3, 10, 19, 17, 10, 8, 9, 9, 4, 4, 3, 3, 0]}, "mean_frequency_cm-1": 134, "mean_frequency_by_element_cm-1": {"Cu": 153, "Cd": 98}, "debye_temperature_of_the_mean_frequency_K": 258, "widest_gap_cm-1": 0, "zero_point_energy_meV_per_atom": 25.0, "vibrational_free_energy_meV_per_atom": {"50 K": 24, "100 K": 19, "200 K": -4, "298 K": -39, "600 K": -189, "1000 K": -448}, "vibrational_entropy_J_per_K_mol_atoms": {"50 K": 4.8, "100 K": 14.7, "200 K": 29.2, "298 K": 38.5, "600 K": 55.6, "1000 K": 68.3}, "isochoric_heat_capacity_J_per_K_mol_atoms": {"50 K": 9.8, "100 K": 18.2, "200 K": 22.9, "298 K": 24.0, "600 K": 24.7, "1000 K": 24.9}, "isochoric_specific_heat_at_298_K_J_per_g_K": 0.3, "mean_on_site_force_constant_N_per_m": {"Cu": 100, "Cd": 69}, "rms_displacement_along_one_axis_at_298_K_Å": {"Cu": 0.096, "Cd": 0.099}, "rms_displacement_along_one_axis_at_0_K_Å": {"Cu": 0.046, "Cd": 0.041}, "rms_displacement_by_axis_at_298_K_Å": {"Cu": {"c": 0.095, "perpendicular to c": 0.097}, "Cd": {"c": 0.094, "perpendicular to c": 0.101}}}, "ground_state": {"method": "r²SCAN", "program": "dft", "energy_above_hull_meV_per_atom": 10, "magnetic_order": "none"}, "notes_on_the_results": {"notes": ["The zone's boundary is listed only where a wave doubles the cell. The softest mode there has 52% of its kinetic energy on Cu and 48% on Cd, and moves the atoms mostly perpendicular to c.", "The spectrum has no gap wider than 6 cm⁻¹."]}, "run_times": {"this_property": ["r²SCAN single point (12 atoms, 648 k-points): 47 s on 4 vCPUs (Intel Xeon).", "r²SCAN single point, 39 runs: from 80 s (12 atoms, 648 k-points) to 36 min (72 atoms, 108 k-points) on 16 vCPUs (Intel Xeon), summing to 7.3 h.", "phonopy, phonon spectrum and thermal properties from given force constants (12 atoms): 2 s on 4 vCPUs (AMD EPYC).", "phonopy, phonon density of states from given force constants (12 atoms): 2 s on 4 vCPUs (AMD EPYC).", "phonopy, phonon dispersion from given force constants (12 atoms): 1 s on 4 vCPUs (AMD EPYC).", "Together these used 118 vCPU-hours."]}}